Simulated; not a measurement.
{"fragment": "MoCl5", "formula": "MoCl5", "covered_by": "Si*, 6 in the cell, or 5.4 a nm²", "face": "Mo(321)", "about": "Part of a network of reactions for the thermal atomic layer deposition of Mo on itself. The slab was cut from the crystal at rev-vdW-DF2's lattice (a = 3.149 Å), and is 8.2 Å thick, with its lowest 45% of atoms held. It has narrow (110) terraces, between close-packed steps. In rev-vdW-DF2's tests of this slab with Cl, CO and an adatom, a finer k-mesh than the energies' moved an energy of adsorption by up to 0.02 eV (0.9%), a wider cell (where the site was the same) by 0.010 eV (0.5%), and more held layers by 0.007 eV (0.4%), where the percentages are of those energies' mean size.", "method": "Plane-wave PAW DFT in our DFT code. rev-vdW-DF2 made the structures and vibrations, from starts that learned potentials proposed, and r²SCAN+rVV10, optB88-vdW and RPBE are single points on those structures. optB88-vdW is close kin to rev-vdW-DF2, so their agreement shows little. RPBE has no dispersion, so it binds large fragments too weakly, to the slab and to each other. A star marks what is adsorbed. Energies are electronic, with no zero-point energy unless they say so. PET-MAD ran with D3 dispersion. The slab is Mo66, with its lowest 30 atoms held, in a cell of 1.11 nm² by 27.5 Å, with a dipole correction. Its k-mesh is 2×2 shifted for structures and 3×3 for energies, which are extrapolated from a Gaussian smearing of 0.2 eV. Each energy had a search for lower electronic states. rev-vdW-DF2's also tested for a magnet, and the other methods have spin only where it found one. In a bond or a structure the slab's atoms are marked (s) and the layer's (l), and z is from the slab's highest atom under the layer alone. Atoms count as bonded within 1.22 times the sum of their covalent radii plus 0.1 Å, and hollows of different stacking aren't told apart. Wavenumbers are with the slab held still, so by the reduced mass the stretch of a bond to one of its atoms is too low, by up to about half where that atom is much the lighter. The layer is held still too, so the stretch of a heavy atom's bond to one of its light atoms can be several times too low. The layer serves as the surface. Its atoms stay near their places in the lowest arrangement found in which all touch the slab, and none of the slab's moves by over about 1.8 Å. Each energy is taken against that layer alone. Whatever the equation names is added to the whole layer. Whether such a layer would form, or last at a process's temperature, isn't tested here.", "the_layer_alone_in_rev-vdW-DF2": {"copies_by_their_bonds": {"Si to 6 Mo": 6}, "contacts_of_bonding_length_between_copies": {"Si–Si": 6}}, "known_errors": ["Against 9 binding energies of H, O and small molecules on Ru, Rh and Ir, derived from measurements, the mean absolute error was 0.33 eV (29% of the mean size) in rev-vdW-DF2, 0.49 (43%) in r²SCAN+rVV10, 0.33 (29%) in optB88-vdW and 0.29 (25%) in RPBE. In rev-vdW-DF2, all of them were too strong. RPBE's error is mostly that of NH₃ and two alkanes, which it binds too weakly or not at all. In rev-vdW-DF2, 7 differences between them of over 0.2 eV (0.61 on average) were 25% off, and 100% had the right sign. So rev-vdW-DF2 missed our pass mark (0.2 eV and 25%, with differences under 50% off and 85% right in sign). Trends between faces are barely tested. No measured case had a halogen, a precursor or a large ligand, or was on Mo or a compound.", "In all 26 whole reactions that were checked against tabulated enthalpies (of metal halides, carbonyls and RuO₄), all four methods put the way from the gaseous precursor to the film too far uphill, by a mean 1.6 to 1.9 eV a molecule (47% to 57% of the mean size). Their spread doesn't show this error, and how it's shared among the steps is unknown.", "That check is of clean faces. Among spectators only two values were checked, water's binding among O on Ru and CO's barrier to burning among O on Rh (with 0.44 of a layer, against the measured 0.5), and the mean absolute error was 0.18 eV (20% of the mean size) in rev-vdW-DF2, 0.33 (37%) in r²SCAN+rVV10, 0.18 (21%) in optB88-vdW and 0.27 (30%) in RPBE. These are too few for a pass.", "A lower arrangement may exist. A fragment that is no step's reactant has seldom had such a start.", "Of 161 random states and tops on covered faces, a search twice as long from another seed found one lower by over 0.1 eV for 29 (18%), by 1.12 eV at most, and only a higher one for 25. It found one for 1 of the 2 that had none.", "In 14 random cases with no spin in the narrower cells, VASP's r²SCAN+rVV10 gave the saddles' heights over their two ends within 0.008 eV of this program's on average (1.0% of their mean size), and 0.04 eV at worst."], "search": "The learned potential PET-MAD relaxed 112 starts, and then 96 changes to the lowest. The starts brought the free molecule down onto the layer, and as that could bond its centre to the surface, 72 more were docked. Another learned potential relaxed the lowest again, with more starts. DFT relaxed 5 of the proposed structures.", "reaction": "MoCl5(g) → MoCl5*", "its_energy_eV": {"covered": {"rev-vdW-DF2": -4.22, "r²SCAN+rVV10": -4.53, "optB88-vdW": -4.17, "RPBE": -2.46, "range": "2.07 eV, 54% of their mean size (0.36 eV without RPBE)", "signs": "agree"}, "clean": {"rev-vdW-DF2": -7.03, "r²SCAN+rVV10": -7.63, "optB88-vdW": -6.9, "RPBE": -4.84}}, "rise_from_the_clean_face_eV": {"rev-vdW-DF2": 2.81, "r²SCAN+rVV10": 3.1, "optB88-vdW": 2.73, "RPBE": 2.37, "range": "0.73 eV, 27% of their mean size (0.37 eV without RPBE)", "signs": "agree"}, "in_rev-vdW-DF2": {"bonded": "Mo to 2 Mo and 1 Si; Cl to 2 Mo; Cl to 1 Mo; Cl to 1 Si (×2)", "bonded_on_the_clean_face": "Mo to 4 Mo; Cl to 2 Mo (×4)", "bonds_to_the_slab_Å": {"Mo1–Si(l)": [2.45], "Mo1–Mo(s)": [2.76, 3.01], "Cl3–Mo(s)": [2.45, 2.74], "Cl4–Mo(s)": [2.45], "Cl5–Si(l)": [2.41], "Cl6–Si(l)": [2.28]}, "own_bonds_Å": {"Mo1–Cl2": 2.36, "Mo1–Cl3": 2.62, "Mo1–Cl4": 2.41, "Mo1–Cl5": 2.52, "Mo1–Cl6": 2.6}, "bader_charge_e": -1.61, "bader_charges_e": {"Mo1": 1.15, "Cl2": -0.52, "Cl3": -0.55, "Cl4": -0.52, "Cl5": -0.55, "Cl6": -0.62}, "work_function_eV": {"the_layer_alone": 4.76, "with_it": 5.85}, "moment_of_the_cell_μB": 0.71, "structure_Å": "Mo1 0.00 0.00 2.47; Cl2 -0.08 -0.50 4.78; Cl3 0.47 -2.55 2.11; Cl4 -2.41 -0.14 2.41; Cl5 -0.42 2.40 3.09; Cl6 2.56 -0.15 2.88; Mo(s) 0.10 -1.30 0.04; Mo(s) -1.82 0.47 0.11; Si(l) 1.04 1.17 0.59; Mo(s) 2.20 -3.17 0.08; Si(l) -0.98 2.92 0.80; Si(l) 3.19 -0.76 0.78"}, "doubts": ["Some of these results are doubtful; see the notes after them."], "notes_on_the_results": {"doubts": ["In rev-vdW-DF2 1 of 5 starts of MoCl5* didn't stay as they were. The lowest of those became MoCl4* + Cl*, 0.29 eV below the given state, which may be short-lived.", "On PET-MAD 35 of 112 starts of MoCl5* broke up, so it may split as it lands. Its state is only the lowest that stayed whole.", "In rev-vdW-DF2 2 of 6 starts of MoCl5* on the clean face didn't stay as they were. The lowest of those became MoCl* + 4 Cl*, 2.03 eV below the given state, which may be short-lived.", "On PET-MAD 99 of 112 starts of MoCl5* on the clean face broke up, so it may split as it lands. Its state is only the lowest that stayed whole."]}, "run_times": ["a search for a fragment's layers with the learned potential PET-MAD (92 atoms): 1,812 s on 16 vCPUs (AMD EPYC).", "anneals by molecular dynamics, and relaxations with a learned potential, and not DFT (72 atoms): 118 s on one shared H100.", "relaxations with a learned potential, and not DFT, 2 runs (72 to 78 atoms): 1 to 41 s each on one shared H100.", "rev-vdW-DF2 relaxation of a slab in our DFT code, 8 runs (72 to 78 atoms): 71 to 727 s each on 16 vCPUs (AMD EPYC, Intel Xeon).", "rev-vdW-DF2 single point on a slab in our DFT code, with a search for lower electronic states, 5 runs (72 to 78 atoms): 68 to 724 s each on 16 vCPUs (AMD EPYC, Intel Xeon).", "a search for a fragment's poses with the learned potential PET-MAD (78 atoms): 855 s on 16 vCPUs (AMD EPYC).", "r²SCAN+rVV10 single point on a slab in our DFT code, with a search for lower electronic states, 2 runs (72 to 78 atoms): 173 to 1,855 s each on 16 vCPUs (AMD EPYC).", "optB88-vdW single point on a slab in our DFT code, with a search for lower electronic states, 2 runs (72 to 78 atoms): 57 to 235 s each on 16 vCPUs (AMD EPYC).", "RPBE single point on a slab in our DFT code, with a search for lower electronic states, 2 runs (72 to 78 atoms): 47 to 917 s each on 16 vCPUs (AMD EPYC, Intel Xeon).", "rev-vdW-DF2 force constants of an adsorbate by finite differences in our DFT code (78 atoms): 2,129 s on 16 vCPUs (Intel Xeon)."]}